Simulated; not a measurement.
{"formula": "C18H13Br3N2O", "space_group": "P-1", "property": "effective masses", "method": {"name": "r²SCAN+rVV10 without spin–orbit coupling or phonons, as the bare bands' conductivity masses, averaged over each edge's carriers at 300 K", "program": "The DFT code and BoltzTraP2 26.3.1"}, "notes": ["A carrier's mass is the harmonic mean over directions.", "The distance to the next band is the least at one k-point, among the states within 0.1 eV of the edge.", "A density-of-states mass gives the effective density of states at 300 K, and can lie under the conductivity mass where a band isn't parabolic.", "Values are capped at 50 mₑ. A heavier mass is only rough, and the interpolation's noise can make it far too light.", "Coordinates of k are in the reciprocal axes of the conventional cell.", "The remaining notes are on the crystal's structure and ground state.", "In a crystal of molecules, the gap in r²SCAN+rVV10 was typically 35 to 45% narrower than by G₀W₀ in our tests."], "values": {"electron_mass_mₑ": 6.0, "electron_masses_by_direction_mₑ": {"at 13° from the normal to the bc plane": 2.5, "at 11° from c": 12, "at 4° from the normal to the ac plane": "over 50"}, "electron_density_of_states_mass_mₑ": 5.6, "effective_density_of_conduction_states_at_300_K_per_cm3": 3.3e+20, "conduction_bottom_at": "zone-boundary point k = (0.5, 0, 0.5)", "distance_to_the_next_conduction_band_eV": 0.24, "hole_mass_mₑ": 17, "hole_masses_by_direction_mₑ": {"at 20° from [11−1]": 12, "at 5° from [1−11]": 16, "at 7° from [011]": 44}, "hole_density_of_states_mass_mₑ": 9.5, "effective_density_of_valence_states_at_300_K_per_cm3": 7.3e+20, "valence_top_at": "Γ", "distance_to_the_next_valence_band_eV": 0.0}, "structure": {"cell": {"a": 8.115, "b": 10.159, "c": 10.713, "alpha": 74.7, "beta": 87.7, "gamma": 81.39}, "sites": [["C", "2i", 0.0114, 0.2853, 0.2119], ["C", "2i", 0.0218, 0.791, 0.5511], ["C", "2i", 0.0512, 0.845, 0.1291], ["C", "2i", 0.0743, 0.6012, 0.1457], ["C", "2i", 0.0746, 0.7735, 0.6854], ["C", "2i", 0.089, 0.3994, 0.8137], ["C", "2i", 0.1186, 0.1509, 0.8343], ["C", "2i", 0.1461, 0.7246, 0.1195], ["C", "2i", 0.158, 0.2256, 0.4623], ["C", "2i", 0.173, 0.3404, 0.2189], ["C", "2i", 0.1883, 0.2767, 0.8023], ["C", "2i", 0.2055, 0.3453, 0.3575], ["C", "2i", 0.2215, 0.0275, 0.8282], ["C", "2i", 0.2906, 0.474, 0.0356], ["C", "2i", 0.3571, 0.2747, 0.7627], ["C", "2i", 0.3641, 0.3257, 0.0676], ["C", "2i", 0.3855, 0.0281, 0.791], ["C", "2i", 0.4533, 0.1529, 0.7574], ["H", "2i", 0.0322, 0.7031, 0.8854], ["H", "2i", 0.0527, 0.885, 0.4848], ["H", "2i", 0.1067, 0.9393, 0.1091], ["H", "2i", 0.1274, 0.4373, 0.3728], ["H", "2i", 0.1451, 0.493, 0.7926], ["H", "2i", 0.1681, 0.9322, 0.8541], ["H", "2i", 0.1838, 0.2371, 0.5575], ["H", "2i", 0.1917, 0.8077, 0.698], ["H", "2i", 0.2761, 0.7224, 0.0924], ["H", "2i", 0.4089, 0.3709, 0.7368], ["H", "2i", 0.4177, 0.8476, 0.2737], ["H", "2i", 0.4641, 0.9338, 0.7853], ["H", "2i", 0.4606, 0.2839, 0.0102], ["O", "2i", 0.3228, 0.5685, 0.9454], ["N", "2i", 0.1726, 0.4794, 0.1306], ["N", "2i", 0.3027, 0.2522, 0.1686], ["Br", "2i", 0.1705, 0.6471, 0.4829], ["Br", "2i", 0.2934, 0.0485, 0.4581], ["Br", "2i", 0.4326, 0.3767, 0.3803]], "relaxed_in": "r²SCAN+rVV10", "starting_structure": "a measured one from the Crystallography Open Database"}, "ground_state": {"method": "r²SCAN+rVV10", "program": "dft", "energy_above_hull_meV_per_atom": 307, "magnetic_order": "none"}, "notes_on_the_results": {"notes": ["Electrons, whose edge lies at the zone-boundary point k = (0.5, 0, 0.5): 2.53 mₑ at 13° from the normal to the bc plane, 11.8 at 11° from c and 58 at 4° from the normal to the ac plane, with a harmonic mean of 6.03. Their density-of-states mass, with all bands and valleys, is 5.62 mₑ. At the edge's own wavevector, the next band lies 0.48 eV higher. Among the states within 0.1 eV of the edge, that vertical distance falls to about 0.24 eV.", "The remaining notes are on the crystal's structure and ground state.", "Its volume ends 5% smaller than in the measured structure from which it began. The calculation leaves out thermal and zero-point expansion."], "on_the_method": {"known_error": "We have no test on crystals of molecules or on bands as narrow as its electrons' and holes', whose masses depend strongly on the functional, and whose real carriers often hop as small polarons."}}, "run_times": {"this_property": ["r²SCAN+rVV10 single point with band energies, 5 runs (74 atoms, 12 k-points): from 35 s (bands at 20 k-points) to 2.7 min (bands at 279 k-points) on 16 vCPUs (Intel Xeon), summing to 8.0 min.", "BoltzTraP2, band interpolation and Boltzmann transport (74 atoms, 4 bands, 297 irreducible k-points): 4 s on 4 vCPUs (AMD EPYC).", "Together these used 2.1 vCPU-hours."]}}